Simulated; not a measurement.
{"title": "The resistivity that dilute B adds to PtSi", "method": "Plane-wave PAW DFT in our DFT code, at 570 eV with a Fermi–Dirac smearing of 0.1 eV. In a small cell of 64 sites, PBEsol relaxed each defect from one or more shaken starts with no symmetry, and the lowest end was searched for lower electronic and magnetic states in each functional but LAK, which is run without spin, and only where PBEsol finds no moment. A moment that gains under 0.01 eV is dropped. That form, and up to two within 0.2 eV of it, were then relaxed with their symmetry held in a large cell of 192 sites at the crystal's own lattice, which chose between them. The resistivity is that of a lone defect in the infinite metal, to all orders in the large cell's self-consistent potential (on 3×3×3 k-points), and is averaged over its equivalent sites and orientations. One at.% is one defect for each 100 of the crystal's atoms. r²SCAN, RPBE and LAK take the same structure, scaled to their own volume of the crystal. It's the cold, dilute limit, with no phonons, clusters or Kondo effect, and with no spin–orbit coupling unless that is named.", "our tests": "In our r²SCAN tests on about ten symmetric defects in six good metals, a denser mesh or a smearing of 0.04 eV changed the resistivity by at most 2%, and a cell of half the size by at most 4% (or 5% for one very weak scatterer). On 28 impurities' places, about twice as many fresh starts of the same kinds found nothing lower by more than about 0.01 eV, but other kinds of start often did. The functionals' spread is no bound on the error. Every guest between the sites also had a separate search, which began with it in a host atom's place. That found a lower form for about one in twelve, all in compounds, and their records give that form or tell of it. About half of all the guests between the sites also had a wider search in VASP, which led to a form lower than ours for about 4% of them, so some of the rest probably have one too. Where H, B, C, N, O, F, P, S, Cl or Ar stands for a host atom, it was also searched from farther off that site. That found a lower form or pair at about one site in five, as their records say. Other guests had that search only in a few roomy hosts. About 600 of the searched sites also had a wider search in VASP, which led to a still lower form or pair at about 4% of them, so some of the rest probably have one too.", "lab check": "This method passed its lab check on elemental metals. The main method differed from the measured residual resistivities of 67 solutes and vacancies, in 12 elemental metals, by 30% on average, where our limit for passing is 35%. The 6 vacancies were off by a factor of 1.6 on average (5 too high), and the 12 solutes in cobalt by a factor of 1.6 on average (11 too low). The worst was a magnetic solute, too low by a factor of 4.9 in r²SCAN, but within a quarter in three other functionals. The main method differed from 6 less certain values, among them Ru's only two, by a factor of 2.3 on average. We found no measurement for Rh, Ir or a compound.", "host": {"formula": "PtSi", "structure": "MnP type", "space group": "Pnma (62)", "a, b and c in PBEsol, Å": [5.58, 3.608, 5.919], "note": "In r²SCAN this crystal distorted by about 0.1 Å throughout its point defects' cells, so PBEsol relaxes it, and the other functionals only take that structure. In our separate runs the perfect crystal also has imaginary harmonic phonons in r²SCAN and RPBE, and very slight ones in PBEsol, though they hadn't converged with their meshes."}, "defects": [{"defect": "B begun between the sites, with a host atom displaced", "the added resistivity in the dilute limit, in µΩ·cm per at.%, as a mean over directions": {"PBEsol": 38.2, "r²SCAN": 37.1, "RPBE": 39.2, "LAK": 36.9}, "the methods' range, as % of their mean": 6, "that resistivity along each axis, in PBEsol": {"a": 37.1, "b": 29.5, "c": 47.8}, "that resistivity from the small cell, in PBEsol": {"relaxed": 37.4, "relaxed, with spin–orbit coupling": 41.2}, "the relaxed defect, in PBEsol": {"nearest atoms' distances from it, Å (and those of their sites in the perfect crystal)": ["2 Si at 2.01 (1.92)", "1 Pt at 2.06 (1.00)", "1 Si at 2.11 (2.20)", "1 Pt at 2.19 (2.20)"], "largest move of a host atom, Å": 1.06, "swelling of the crystal at a fixed number of sites, Å³, from the stress": 11.0, "Bader charge, e": -0.98, "host atoms' median Bader charges, e": {"Si": 1.12, "Pt": -1.13}}, "search": {"starts": 7, "of which ended in this form": 2, "next lowest ends, in PBEsol": [{"eV higher, in the large cell": 0.03, "nearest atoms": {"Si": 2, "Pt": 3}, "shortest distance, Å": 1.95}, {"eV higher, in the small cell": 0.6, "nearest atoms": {"Si": 3, "Pt": 2}, "shortest distance, Å": 1.93}, {"eV higher, in the small cell": 1.04, "nearest atoms": {"Si": 4, "Pt": 3}, "shortest distance, Å": 1.96}]}, "doubts": ["Some of these results are doubtful; see the notes after them."], "notes_on_the_results": {"doubts": ["A host atom has moved 1.06 Å from its site, so the name says only how the defect began, and the method is less reliable for it.", "Another form lies within 0.04 eV, and may be the real one."]}}, {"defect": "B on the Si site", "the added resistivity in the dilute limit, in µΩ·cm per at.%, as a mean over directions": {"PBEsol": 10.6, "r²SCAN": 10.7, "RPBE": 10.2, "LAK": 10.9}, "the methods' range, as % of their mean": 7, "that resistivity along each axis, in PBEsol": {"a": 8.56, "b": 10.7, "c": 12.6}, "that resistivity from the small cell, in PBEsol": {"relaxed": 8.84, "with the host's atoms left on their sites": 1.24, "relaxed, with spin–orbit coupling": 9.9}, "the relaxed defect, in PBEsol": {"nearest atoms' distances from it, Å (and those of their sites in the perfect crystal)": ["1 Pt at 2.17 (2.37)", "2 Pt at 2.22 (2.50)", "1 Pt at 2.42 (2.40)"], "largest move of a host atom, Å": 0.29, "distance from the site's middle, Å": 0.13, "swelling of the crystal at a fixed number of sites, Å³, from the stress": -5.8, "Bader charge, e": 0.38, "host atoms' median Bader charges, e": {"Si": 1.12, "Pt": -1.12}}, "search": {"starts": 7, "of which ended in this form": 7}, "doubts": ["Some of these results are doubtful; see the notes after them."], "notes_on_the_results": {"doubts": ["The small cell's value is 17% lower, so the large one's may not have converged."]}}, {"defect": "B bound to a vacancy on the Pt site", "the added resistivity in the dilute limit, in µΩ·cm per at.%, as a mean over directions": {"PBEsol": 49.7, "r²SCAN": 48.7, "RPBE": 50.9, "LAK": 48.6}, "the methods' range, as % of their mean": 5, "that resistivity along each axis, in PBEsol": {"a": 47.8, "b": 43.1, "c": 58.1}, "that resistivity from the small cell, in PBEsol": {"relaxed": 51.4, "with the host's atoms left on their sites": 38.2, "relaxed, with spin–orbit coupling": 54.9}, "the relaxed defect, in PBEsol": {"nearest atoms' distances from it, Å (and those of their sites in the perfect crystal)": ["1 Si at 1.99 (2.35)", "2 Si at 2.01 (1.99)", "1 Si at 2.14 (2.58)", "1 Pt at 2.20 (1.98)"], "largest move of a host atom, Å": 0.69, "distance from the site's middle, Å": 0.96, "swelling of the crystal at a fixed number of sites, Å³, from the stress": -0.8, "Bader charge, e": -1.68, "host atoms' median Bader charges, e": {"Si": 1.13, "Pt": -1.12}}, "search": {"starts": 7, "of which ended in this form": 2, "next lowest ends, in PBEsol": [{"eV higher, in the large cell": 0.04, "nearest atoms": {"Si": 4, "Pt": 1}, "shortest distance, Å": 1.99}, {"eV higher, in the large cell": 0.21, "nearest atoms": {"Si": 5, "Pt": 1}, "shortest distance, Å": 2.03}, {"eV higher, in the small cell": 0.7, "nearest atoms": {"Si": 3, "Pt": 2}, "shortest distance, Å": 1.95}]}, "doubts": ["Some of these results are doubtful; see the notes after them."], "notes_on_the_results": {"doubts": ["A host atom has moved 0.69 Å from its site, so the name says only how the defect began, and the method is less reliable for it."]}}], "where it sits": {"about": "Each place's energy over the lowest one's, in eV, with any host atom that it replaces returned to the crystal. Vibrations are left out, and this doesn't say how much dissolves. The energies depend on the host's chemical potentials, and are given at the two outer bounds, where one of its own point defects costs nothing. A compound that forms a second phase first can stop an eV or more short of either. A functional is left out if those defects lack it, or if in it they would form by themselves. A place that is lowest at both bounds is lowest at any composition, and otherwise these don't settle it.", "at the bound that is rich in Pt": {"begun between the sites, with a host atom displaced": {"PBEsol": 2.2, "r²SCAN": 1.99, "RPBE": 1.77}, "on the Si site": {"PBEsol": 0.0, "r²SCAN": 0.0, "RPBE": 0.0}, "bound to a vacancy on the Pt site": {"PBEsol": 1.28, "r²SCAN": 0.48, "RPBE": 0.57}}, "at the bound that is rich in Si": {"begun between the sites, with a host atom displaced": {"PBEsol": 1.89, "r²SCAN": 2.06, "RPBE": 1.78}, "on the Si site": {"PBEsol": 0.65, "r²SCAN": 0.63, "RPBE": 0.59}, "bound to a vacancy on the Pt site": {"PBEsol": 0.0, "r²SCAN": 0.0, "RPBE": 0.0}}, "halfway between those": {"begun between the sites, with a host atom displaced": {"PBEsol": 1.72, "r²SCAN": 1.79, "RPBE": 1.49}, "on the Si site": {"PBEsol": 0.0, "r²SCAN": 0.08, "RPBE": 0.01}, "bound to a vacancy on the Pt site": {"PBEsol": 0.31, "r²SCAN": 0.0, "RPBE": 0.0}}}, "series": ["The resistivity of B between the sites in conductors for wiring", "The resistivity of foreign atoms between the sites of PtSi", "The resistivity of B in place of an atom in conductors for wiring", "The resistivity of foreign atoms on the Si site of PtSi", "The resistivity of foreign atoms on the Pt site of PtSi"], "structures, in PBEsol": {"crystal": {"primitive vectors, Å": [[0.0, -3.6078, 0.0], [-5.5804, 0.0, 0.0], [0.0, 0.0, -5.9187]], "atoms, Å": ["Si -1.7996 -2.7058 -2.4607", "Si -3.7808 -0.9019 -3.4579", "Si -4.5898 -2.7058 -0.4986", "Si -0.9906 -0.9019 -5.42", "Pt -2.8051 -2.7058 -4.7822", "Pt -2.7753 -0.9019 -1.1365", "Pt -0.0149 -2.7058 -4.0958", "Pt -5.5654 -0.9019 -1.8229"], "supercell, in primitive vectors": [[-3, 2, 0], [-3, -2, 0], [3, 0, 2]]}, "B begun between the sites, with a host atom displaced": {"place in the crystal, Å": [-2.185, -0.902, -1.942], "nearest atoms, from there": ["B 0 0 0", "Si 0.368 1.88 -0.603", "Si 0.368 -1.88 -0.603", "Pt -1.174 0 1.691", "Si -1.494 0 -1.485", "Pt 2.187 0 0.135", "Si 1.139 0 2.389", "Pt -3.388 0 0.114", "Si -2.429 1.974 1.475", "Si -2.429 -1.974 1.475", "Pt -0.606 1.83 -2.913", "Pt -0.606 -1.83 -2.913", "Pt 2.188 1.8 -2.181", "Pt 2.188 -1.8 -2.181", "Si 1.189 0 -3.501", "Pt -0.603 -3.606 0.822", "Pt -0.603 3.606 0.822", "Pt -0.585 2.051 3.278", "Pt -0.585 -2.051 3.278", "Si 3.161 1.803 1.445", "Si 3.161 -1.803 1.445", "Pt 2.192 3.592 0.119", "Pt 2.192 -3.592 0.119", "Si -1.599 -3.596 -1.514", "Si -1.599 3.596 -1.514", "Si 3.999 0 -1.534"]}, "B on the Si site": {"place in the crystal, Å": [-1.8, -2.706, -2.461], "nearest atoms, from there": ["B -0.037 0 -0.122", "Pt -0.885 -1.56 1.207", "Pt -0.885 1.56 1.207", "Pt 1.642 0 -1.502", "Pt -1.023 0 -2.337", "Pt 1.836 1.832 0.666", "Pt 1.836 -1.832 0.666", "Si -1.957 -1.778 -1.003", "Si -1.957 1.778 -1.003", "Si -2.79 0 1.953", "Si 2.79 0 1.96", "Si -0.007 -3.52 0.014", "Si -0.007 3.52 0.014", "Si 0.79 -1.793 -2.931", "Si 0.79 1.793 -2.931", "Si 0.82 1.794 2.949", "Si 0.82 -1.794 2.949", "Pt -0.979 0 3.616", "Si 3.572 1.797 -0.993", "Si 3.572 -1.797 -0.993", "Pt -3.792 0 -1.628", "Pt -3.738 -1.825 0.638", "Pt -3.738 1.825 0.638", "Pt 1.78 -3.609 -1.627", "Pt 1.78 3.609 -1.627", "Pt -1.008 -3.604 -2.324", "Pt -1.008 3.604 -2.324"]}, "B bound to a vacancy on the Pt site": {"place in the crystal, Å": [-2.805, -2.706, -4.782], "nearest atoms, from there": ["B -0.816 0 0.501", "Si -1.113 0 -1.463", "Si 0.717 0 1.992", "Si -1.05 -1.817 1.326", "Si -1.05 1.817 1.326", "Si 1.79 -1.832 -0.644", "Si 1.79 1.832 -0.644", "Pt 2.653 0 0.653", "Pt 0.093 1.928 -2.376", "Pt 0.093 -1.928 -2.376", "Pt -2.992 0 0.815", "Pt 0.009 -3.566 -0.011", "Pt 0.009 3.566 -0.011", "Si 1.013 0 -3.567", "Pt 0.024 -1.744 3.601", "Pt 0.024 1.744 3.601", "Si 3.749 0 -1.63", "Si -3.73 1.758 -0.615", "Si -3.73 -1.758 -0.615", "Pt -2.665 1.619 -2.841", "Pt -2.665 -1.619 -2.841", "Si -1.777 3.549 -1.647", "Si -1.777 -3.549 -1.647", "Si 1.005 -3.565 2.301", "Si 1.005 3.565 2.301", "Pt 2.805 1.827 2.936", "Pt 2.805 -1.827 2.936"]}}, "run_times": ["PBEsol relaxation of the perfect crystal in our DFT code (8 atoms): 22 s on 8 vCPUs (AMD EPYC).", "PBEsol relaxations from several starts, without symmetry, in our DFT code, 3 runs (64 to 65 atoms): 846 to 1,501 s each on 16 vCPUs (AMD EPYC, Intel Xeon).", "PBEsol relaxation in our DFT code, in which at least one calculation stopped for want of memory, 2 runs: 563 to 940 s each on 16 vCPUs (AMD EPYC).", "PBEsol relaxation in our DFT code, 2 runs (192 to 193 atoms): 27 to 28 s each on one H100.", "PBEsol relaxation in our DFT code, 4 runs (192 to 193 atoms): 366 to 744 s each on 16 vCPUs (AMD EPYC, Intel Xeon).", "PBEsol search for lower electronic states in our DFT code, 3 runs (64 to 65 atoms): 148 to 280 s each on 16 vCPUs (AMD EPYC, AMD EPYC 9755, Intel Xeon 6975P-C).", "r²SCAN stresses of the perfect crystal, for its volume, in our DFT code (8 atoms): 45 s on 8 vCPUs (AMD EPYC).", "r²SCAN search for lower electronic states in our DFT code, 3 runs (64 to 65 atoms): 303 to 688 s each on 16 vCPUs (AMD EPYC, Intel Xeon, Intel Xeon 6975P-C).", "RPBE stresses of the perfect crystal, for its volume, in our DFT code (8 atoms): 37 s on 8 vCPUs (AMD EPYC).", "RPBE search for lower electronic states in our DFT code, 3 runs (64 to 65 atoms): 176 to 311 s each on 16 vCPUs (AMD EPYC, Intel Xeon).", "PBEsol residual resistivity in our DFT code, 8 runs (64 to 193 atoms): 67 to 789 s each on 16 vCPUs (AMD EPYC, AMD EPYC 9755, Intel Xeon, Intel Xeon 6975P-C).", "r²SCAN residual resistivity in our DFT code, 3 runs (192 to 193 atoms): 633 to 780 s each on 16 vCPUs (Intel Xeon 6975P-C).", "RPBE residual resistivity in our DFT code, in which at least one calculation stopped for want of memory, 2 runs: 312 to 767 s each on 16 vCPUs (AMD EPYC, Intel Xeon 6975P-C).", "RPBE residual resistivity in our DFT code, 2 runs (192 to 193 atoms): 23 to 25 s each on one H100.", "LAK stresses of the perfect crystal, for its volume, in our DFT code (8 atoms): 73 s on 8 vCPUs (Intel Xeon).", "LAK residual resistivity in our DFT code, in which at least one calculation stopped for want of memory, 2 runs: 257 to 534 s each on 16 vCPUs (AMD EPYC, Intel Xeon 6975P-C).", "LAK residual resistivity in our DFT code, 2 runs (192 to 193 atoms): 29 to 35 s each on one H100.", "PBEsol+SOC residual resistivity in our DFT code, 3 runs (64 to 65 atoms): 455 to 2,823 s each on 16 vCPUs (AMD EPYC, Intel Xeon).", "PBEsol single point on the perfect supercell in our DFT code, 2 runs (64 to 192 atoms): 10 to 32 s each on 16 vCPUs (AMD EPYC).", "r²SCAN single point on the perfect supercell in our DFT code (192 atoms): 41 s on 16 vCPUs (AMD EPYC).", "RPBE single point on the perfect supercell in our DFT code (192 atoms): 35 s on 16 vCPUs (AMD EPYC).", "PBEsol stresses of the perfect crystal, for its volume, in our DFT code (8 atoms): 42 s on 8 vCPUs (AMD EPYC).", "RPBE residual resistivity in our DFT code (192 atoms): 336 s on 16 vCPUs (AMD EPYC).", "LAK residual resistivity in our DFT code (192 atoms): 1,656 s on 16 vCPUs (Intel Xeon)."]}